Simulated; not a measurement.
{"formula": "GaNbF6", "space_group": "P312", "property": "dielectric response", "method": {"name": "r²SCAN perturbation theory, at 0 K", "program": "dft"}, "notes": ["The indices and the reflectance, at normal incidence, hold well below the gap and above the vibrations, and the polarisability is by Clausius and Mossotti's relation. A single permittivity is a mean over directions, and the single index and the reflectance follow from the mean electronic permittivity. The principal indices are listed lowest first, and the birefringence is their spread.", "Tensors have x along a and y in the plane of a and b, and a Born tensor is that of the atom at its site's listed position, with a row for each direction of the field.", "The listed frequencies are harmonic, at Γ and transverse, with each degenerate set given once, and a negative one is imaginary. Stability away from Γ wasn't calculated.", "The remaining notes are on the crystal's structure and ground state.", "The gap of a halide in r²SCAN is typically 25 to 35% too narrow, by our tests."], "caution": "Some of these results are doubtful; see the notes after them.", "structure": {"cell": {"a": 5.3, "c": 5.81}, "sites": [["Ga", "1a", 0, 0, 0], ["Nb", "1d", "1/3", "2/3", 0.5], ["F", "6l", 0.0415, 0.3747, 0.3079]], "relaxed_in": "r²SCAN", "starting_structure": "a calculated one from the Alexandria database"}, "values": {"static_permittivity": null, "electronic_permittivity": 2.54, "ionic_permittivity": null, "refractive_index": 1.59, "principal_refractive_indices": [1.57, 1.57, 1.638], "birefringence": 0.068, "reflectance_below_the_gap": 0.052, "electronic_polarisability_Å3_per_formula_unit": 11.4, "static_permittivity_tensor": null, "electronic_permittivity_tensor": [[2.46, 0, 0], [0, 2.46, 0], [0, 0, 2.68]], "born_charges_e": [{"site": "Ga", "mean": 1.88, "tensor": [[1.52, 0, 0], [0, 1.52, 0], [0, 0, 2.59]]}, {"site": "Nb", "mean": 5.57, "tensor": [[5.46, 0, 0], [0, 5.46, 0], [0, 0, 5.81]]}, {"site": "F", "mean": -1.24, "tensor": [[-0.72, -0.23, -0.18], [-0.3, -1.61, -0.99], [-0.22, -0.96, -1.4]]}], "infrared_active_frequencies_cm-1": [-55, 35, 56, 65, 115, 213, 224, 261, 531, 562, 583], "permittivity_that_each_adds": null, "other_optical_frequencies_cm-1": [145, 272, 660], "highest_polar_longitudinal_frequency_cm-1": 697}, "ground_state": {"method": "r²SCAN", "program": "dft", "energy_above_hull_meV_per_atom": 75, "magnetic_order": "none"}, "notes_on_the_results": {"notes": ["The static permittivity is too unsure to count as a result. A vibration at Γ is imaginary, at 55i cm⁻¹, so in r²SCAN the crystal would distort, unless zero-point motion or heat holds it. The ions' response holds only at a minimum. Moving the atoms along the vibration at 55i cm⁻¹ would lower the space group to P3. From the electrons and the real vibrations alone, the static permittivity would be 10.7 in the plane of a and b and 6.23 along c, with a mean of 9.24. That leaves out a polar vibration that came out imaginary or at zero, so a real crystal's value may be far higher for a field along that vibration's dipole.", "The lowest optical vibration's kinetic energy is 55% F and 44% Ga, and the highest one's 100% F."], "on_the_method": {"known_error": "In our tests against measurements, in r²SCAN, electronic permittivities under 5, in transition metals' compounds, were typically 10% off (4 crystals)."}}, "run_times": {"this_property": ["r²SCAN DFPT Γ-point phonons, permittivity and Born charges with their ground state (8 atoms, 81 k-points, further k-points of its own for the field's response): 17 s on 16 vCPUs (Intel Xeon)."]}}